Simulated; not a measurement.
{"formula": "SeS", "space_group": "P2_12_12_1", "property": "electronic permittivity and Born charges", "method": {"name": "HSE06 perturbation theory, with the ions held, on the structure from r²SCAN+rVV10", "program": "dft", "known_error": "In our tests of HSE06 on 19 crystals without moments, the electronic permittivity was typically 2% from the measured one, and at worst 35% too low."}, "notes": ["The indices and the reflectance, at normal incidence, hold well below the gap and above the vibrations, and the polarisability is by Clausius and Mossotti's relation. A single permittivity is a mean over directions, and the single index and the reflectance follow from the mean electronic permittivity. The principal indices are listed lowest first, and the birefringence is their spread.", "Tensors have x along a and y in the plane of a and b, and a Born tensor is that of the atom at its site's listed position, with a row for each direction of the field. An element's sites are numbered in the structure's order.", "The structure's stability wasn't tested in HSE06.", "The remaining notes are on the crystal's structure and ground state.", "The gap in r²SCAN+rVV10 is typically 20 to 30% too narrow, by our tests."], "caution": "Some of these results are doubtful; see the notes after them.", "values": {"electronic_permittivity": 5.81, "refractive_index": 2.41, "principal_refractive_indices": [2.264, 2.463, 2.496], "birefringence": 0.232, "reflectance_below_the_gap": 0.171, "electronic_polarisability_Å3_per_formula_unit": 7.7, "electronic_permittivity_tensor": [[6.07, 0, 0], [0, 6.23, 0], [0, 0, 5.12]], "born_charges_e": [{"site": "Se1", "mean": 0.57, "tensor": [[1.26, -0.09, -0.3], [-0.21, 0.08, -0.66], [0.04, -0.5, 0.37]]}, {"site": "Se2", "mean": 0.08, "tensor": [[-0.25, 0.25, -0.06], [-0.09, 0.24, 0], [-0.06, -0.04, 0.25]]}, {"site": "S1", "mean": -0.38, "tensor": [[-0.69, 0.08, 0.23], [-0.08, -0.21, -0.31], [-0.17, -0.38, -0.23]]}, {"site": "S2", "mean": -0.28, "tensor": [[-0.33, -0.2, -0.1], [0.08, -0.11, 0.3], [0.05, 0.27, -0.38]]}]}, "structure": {"cell": {"a": 7.356, "b": 6.777, "c": 8.402}, "sites": [["Se", "4a", -0.0025, 0.1759, 0.0736], ["Se", "4a", 0.3114, 0.7745, 0.1034], ["S", "4a", 0.2485, 0.5708, 0.3108], ["S", "4a", 0.2463, 0.0648, 0.2009]], "relaxed_in": "r²SCAN+rVV10", "starting_structure": "a calculated one from the Alexandria database"}, "ground_state": {"method": "r²SCAN+rVV10", "program": "dft", "energy_above_hull_meV_per_atom": 56, "magnetic_order": "none"}, "notes_on_the_results": {"notes": ["Where the gap without exact exchange is narrow or closed, as it is here, HSE06's electronic permittivity can be far off.", "The remaining notes are on the crystal's structure and ground state.", "The crystal's relaxation moved far from the starting structure.", "Another structure of this formula, one built by analogy with a form of TeSe, in space group P1, lies 14 meV per atom below the crystal."]}, "run_times": {"this_property": ["HSE06 single point (16 atoms, 3×3×3 k-mesh): 25 s on 16 vCPUs (AMD EPYC).", "HSE06 DFPT permittivity and Born charges with their ground state (16 atoms, 3×3×3 k-mesh, further k-points of its own for the field's response): 3.3 min on 32 vCPUs (Intel Xeon).", "Together these used 1.9 vCPU-hours."]}}